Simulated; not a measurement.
{"title": "A matched pair for the selective deposition of SiGe or Ge: Ge₂H₆, with no inhibitor, on bare Si and on SiOCH", "precursor": "Ge₂H₆ [digermane]", "series": ["Selective deposition: each precursor, with no inhibitor, on two surfaces. The first is bare Si(100), with buckled dimers (p(2×2)), and the second is methylated amorphous SiO₂ (a model of SiOCH), with 2.8 Si–CH₃ and 1.4 OH per nm²", "Selective deposition: Ge₂H₆ [digermane], with no inhibitor, on two surfaces. The first is bare Si(100), with buckled dimers (p(2×2)), and the second is each member in turn"], "method": "Plane-wave PAW DFT, on periodic slabs. Learned potentials quenched any glass and proposed the poses and paths, and r²SCAN+rVV10 refined the lowest, so it gives the structures, bond lengths and charges. The other functionals' energies are single points on those structures, with hybrids only where the slab has a gap. A lower pose or path may exist, and only a few sorts of first reaction were searched.", "known_errors": "Such calculations failed our test of whether they predict a measured selectivity. A kinetic rule, which we fixed beforehand, turned their energies into a call of growth on one surface, on the other, or with no selectivity. It was right for 22 of 50 published cases (44%), where always saying “no selectivity” is right for 25. Of the 25 selective cases it got 6 and had 3 backwards, and it called 9 of the other 25 selective. Where all the functionals agreed it was right for 19 of 38. On 24 further cases it got 11, as does that same guess. This tests the slabs, the energies and that rule together, and says nothing of any one energy's accuracy. The simpler comparisons of rates that are given here weren't tested themselves, and neither they nor the methods' agreement should be read as a forecast of whether or where a film grows. Each surface is one small, ideal patch, which is taken to stay as it is. A rate is that of the most reactive site that was found, however scarce, so a face with few such sites can seem as reactive as one with many. Steps, grain boundaries, dirt, later reactions, the precursor's decomposition in the gas and the growth of nuclei are left out, so a ratio of first steps' rates isn't a film's selectivity. This method's transition states missed our check against measurements: r²SCAN+rVV10 put 18 of 19, mostly of small molecules on silicon and metals, lower against the gas than experiments do, and was off by 0.38 eV on average (76% of their mean size, or 3.7 decades in a rate at 250 °C), and rev-vdW-DF2 by 0.30 eV (59%). A second check judged r²SCAN+rVV10's mean errors by pass marks that we fixed beforehand. Its measurements are mostly of small molecules, and its desorptions mostly of weakly bound ones, near 200 K. The 55 free-energy barriers to desorption from metals were 22% off, mostly too high, which passes, but is no better than guessing one value for all (rev-vdW-DF2 was 30% off, mostly too low, and misses). Without Au and Ag r²SCAN+rVV10's error is 32%, which would miss. The 31 on bare oxides and graphite were 18% off, which passes (rev-vdW-DF2 was 29% off, and misses). The 20 prefactors of desorption were 1.5 decades off, mostly too high, which only just passes, but is no better than guessing one value for all. The 16 free-energy barriers to a first reaction on metals were 26% off, mostly too low, which misses (rev-vdW-DF2 was 26% off, mostly too low, and misses). The 14 free-energy barriers to a layer's decomposition on metals were 51% off, mostly too high, which misses, and is no better than guessing one value for all (rev-vdW-DF2 was 50% off, and misses). The worst was four times too high, in a perfect layer that left its fragments no free site, and 3 more layers gave no value. The 10 chances that a precursor reacts at a collision were 4.2 decades off, too high in 8, which misses, and is no better than guessing one value for all (rev-vdW-DF2 was 4.0 decades off, too high in 8, and misses). About half of those references are our estimates from the dose that saturates a face, whereas the calculation is for its best site. The 12 chances that H₂ or CH₄ reacts at a collision with a metal were 1.6 decades off, too high in 12, which passes (rev-vdW-DF2 was 1.0 decades off, too high in 10, and passes). The 43 full layers' densities were 27% off, which misses. On metals the outcome was right for 42 of 43 molecules that react on heating, and 18 of 27 that leave whole, which misses. Another 5 of its slowest cases hadn't ended. No rate was checked for a precursor of Mo, Ru or Hf, on a native oxide, or for any precursor on a layer. The SiOCH slab may not be in its lowest form. ", "definitions": "Energies are electronic ones, in eV, with no zero-point term. A binding energy, a top and a reaction energy count from the surface and the molecule apart, and are negative where they lie lower. A reaction's top is its highest saddle, or what stands in for one, and its products may lie higher still. Its barrier is that top above the whole molecule's bound state, as it's given. No barrier was searched between that state and the gas or a path's start, so the desorption barrier is taken as the binding's size. A reaction's values are those of the site where its path was followed, and its product may lie lower at another. A table of the fastest reaction's rates takes each method's own fastest at each temperature. A star marks what is bound to the surface, and ·H a molecule or ligand that has taken up a hydrogen.", "rates": {"about": "Rates are by transition-state theory, from each named method's energies on r²SCAN+rVV10's structures, with a value for each temperature. The spread is the range of the methods' logarithms. rev-vdW-DF2 and optB88-vdW are close kin, so their agreement shows little. Gases are ideal, with their translation, rigid rotation, symmetry number and spin. Calculated vibrations are r²SCAN+rVV10's harmonic ones, of the whole molecule and of the surface's light atoms that it engages. A small imaginary one counts as real, and any under 50 cm⁻¹ is raised to that. Estimated vibrations come from a rule of ours, which turns a gas's rigid motions into soft vibrations and is fitted to calculated ones, so their prefactors are only typical ones. On 919 calculated states, most of them outside that fit, it misses the free energy's thermal part by 12% on average (about 13-fold in a rate at 280 °C), and by far more with bulky ligands, so it's shifted to match a like calculated state where there is one. Every site is taken to cover 0.2 nm², to match the calculated one, to ignore its neighbours and to trap each molecule that strikes it while it's empty. Desorption follows from that by detailed balance. “At once” marks a constant over kT/h, about 10¹³ s⁻¹, where this theory fails and no spread is given. A reaction's rate is how fast an unreacted site is converted for good, if that were its only reaction. A product can fall back until its by-product leaves, or until a further step uses it up, which is assumed to take a second. Only the time that a site spends unreacted is counted, so a rate can exceed that step's. The rate includes the wait for a molecule, so it can't exceed the collisions, and methods that all reach that limit may still differ on the barrier. Tunnelling, other conformers and a weakly bound molecule's free gliding are left out, so the spread isn't the whole error. These are single steps on an ideal face, and not rates of growth.", "celsius": [400, 500, 600], "pressures_Pa": {"precursor": 10}}, "surfaces": {"bare Si": {"is": "bare Si(100), with buckled dimers (p(2×2))", "note": "The p(2×2) buckling stands in for the real face's closely related c(4×2).", "slab's_band_edges_from_the_vacuum_eV": {"r²SCAN+rVV10": {"highest_filled": -5.35, "lowest_empty": -4.9}, "HSE06-D3(BJ)": {"highest_filled": -5.51, "lowest_empty": -4.7}}}, "SiOCH": {"is": "methylated amorphous SiO₂ (a model of SiOCH), with 2.8 Si–CH₃ and 1.4 OH per nm²", "note": "This is one patch of 1.5 nm² of one glass, whose sites differ from each other and from other patches'. It has strained small rings, and hollows about 5 Å deep. Its methyls are all on top, where a real low-k film also has them inside, and often pores.", "slab's_band_edges_from_the_vacuum_eV": {"r²SCAN+rVV10": {"highest_filled": -7.73, "lowest_empty": -1.43}, "HSE06-D3(BJ)": {"highest_filled": -8.57, "lowest_empty": -1.24}}}}, "precursor_on_the_clean_surfaces": {"bare Si": {"cell": "1.18 nm², 72 atoms before the gas, 2×2 k-points and 510 eV", "doubts": ["Scissions were searched for within a row of dimers. One across the trough between two rows is given only if a pose fell that way, and its top might be lower, as one molecule's was by 0.25 eV."], "whole_molecule": {"held_by": "one of its H, which bridges to the face's Si", "shortest_distances_Å": {"its H to the face's Si": 1.76}, "its_most_stretched_bond": "Ge–H, by 6%", "binding_energy_eV": {"r²SCAN+rVV10": -0.71, "rev-vdW-DF2": -0.67, "optB88-vdW": -0.77, "HSE06-D3(BJ)": -0.92, "spread": "0.25 eV (35%)"}, "vibrations": "calculated", "desorption": {"log10_prefactor_per_second_at_500_C": 15.6, "log10_rate_constant_per_second": {"r²SCAN+rVV10": [11.4, 11.9, 12.3], "rev-vdW-DF2": [11.6, 12.2, 12.6], "optB88-vdW": [10.9, 11.6, 12.0], "HSE06-D3(BJ)": [9.8, 10.6, 11.1], "spread": [1.8, 1.6, 1.5]}}}, "fastest_reaction_by_r²SCAN+rVV10_at_500_C": {"equation": "Ge₂H₆ → GeH₂(GeH₃)* + H*", "sort": "scission of its Ge–H bond", "lengths_at_its_top_Å": {"Ge–H, parting": 1.65, "Ge–Si, forming": 3.18, "H–Si, forming": 1.87}, "barrier_eV": {"r²SCAN+rVV10": 0.19, "rev-vdW-DF2": 0.2, "optB88-vdW": 0.23, "HSE06-D3(BJ)": 0.28, "spread": "0.09 eV (47%)"}, "top_eV": {"r²SCAN+rVV10": -0.52, "rev-vdW-DF2": -0.47, "optB88-vdW": -0.53, "HSE06-D3(BJ)": -0.64, "spread": "0.17 eV (33%)"}, "reaction_energy_eV": {"rev-vdW-DF2": -2.25, "optB88-vdW": -2.36, "HSE06-D3(BJ)": -2.56}, "vibrations": "calculated and estimated", "log10_prefactor_per_second_at_500_C": 14.1}, "other_reactions": [{"equation": "Ge₂H₆ → GeH₃* + GeH₃* (one of its paths)", "r²SCAN+rVV10": {"reaction_energy_eV": -2.58}, "notes_on_the_results": {"doubts": ["No path was found."]}}, {"equation": "Ge₂H₆ → GeH₃* + GeH₃* (one of its paths)", "doubts": ["Some of these results are doubtful; see the notes after them."], "r²SCAN+rVV10": {"top_eV": 0.0, "reaction_energy_eV": -2.58}, "notes_on_the_results": {"doubts": ["Another proposed path, which might be lower, came to nothing in DFT.", "Its reaction energy is that of a lower form of the product, to which no way was calculated."]}}]}, "SiOCH": {"cell": "1.45 nm², 109 atoms before the gas, 1×1 k-points and 540 eV", "whole_molecule": {"held_by": "no bond or hydrogen bond, going by distances", "shortest_distances_Å": {"its H to the face's H": 2.25}, "bader_charge_of_the_bound_molecule_e": 0.03, "binding_energy_eV": {"r²SCAN+rVV10": -0.43, "rev-vdW-DF2": -0.42, "optB88-vdW": -0.61, "HSE06-D3(BJ)": -0.6, "ωB97M-V": -0.49, "spread": "0.19 eV (44%)"}, "vibrations": "calculated", "desorption": {"log10_rate_constant_per_second": {"r²SCAN+rVV10": ["at once", "at once", "at once"], "rev-vdW-DF2": ["at once", "at once", "at once"], "optB88-vdW": [11.9, 12.4, 12.7], "HSE06-D3(BJ)": [12.0, 12.5, 12.8], "ωB97M-V": [12.8, 13.2, "at once"]}}}, "fastest_reaction_by_r²SCAN+rVV10_at_500_C": {"equation": "O–H* + Ge₂H₆ → O–GeH₂(GeH₃)* + H₂", "sort": "exchange of its H with the face's O–H", "lengths_at_its_top_Å": {"O–H, parting": 1.19, "Ge–H, parting": 1.86, "H–H, forming": 1.03, "Ge–O, forming": 2.11}, "barrier_eV": {"r²SCAN+rVV10": 1.98, "rev-vdW-DF2": 1.91, "optB88-vdW": 1.95, "HSE06-D3(BJ)": 2.06, "ωB97M-V": 2.18, "spread": "0.27 eV (14%)"}, "top_eV": {"r²SCAN+rVV10": 1.55, "rev-vdW-DF2": 1.49, "optB88-vdW": 1.34, "HSE06-D3(BJ)": 1.46, "ωB97M-V": 1.69, "spread": "0.35 eV (23%)"}, "reaction_energy_with_the_by_product_in_the_gas_eV": {"r²SCAN+rVV10": -0.38, "rev-vdW-DF2": -0.38, "optB88-vdW": -0.58, "HSE06-D3(BJ)": -0.45, "ωB97M-V": -0.41, "spread": "0.20 eV (53%)"}, "desorption_barrier_of_the_by_product_eV": {"r²SCAN+rVV10": 0.05, "rev-vdW-DF2": 0.06, "optB88-vdW": 0.08, "HSE06-D3(BJ)": 0.08, "ωB97M-V": 0.07, "spread": "0.03 eV"}, "vibrations": "calculated", "log10_prefactor_per_second_at_500_C": 11.8}, "other_reactions": [{"equation": "O–H* + Ge₂H₆ → O–GeH₃* + GeH₄", "r²SCAN+rVV10": {"top_eV": 1.7, "reaction_energy_with_the_by_product_in_the_gas_eV": -0.07}}]}}, "comparison": {"about": "These are calculated steps on ideal slabs, and no forecast of whether or where a film grows, even where the methods agree. A rule that we built on such steps called 22 of 50 published cases of selective deposition rightly (44%), where always saying “no selectivity” gets 25. What follows comes from the same states as the rates above. The precursor's uptake is how often an empty site gains it for at least a second. Where the bound molecule stays that long, every collision is assumed to count, less any that a calculated saddle before that state turns back. Otherwise it's the collisions times the chance of its likeliest reaction that leaves its central atom there. It has a range where a product can fall back or carry that atom off, or where the whole molecule, if it ignored its neighbours, would fill most sites but leaves within a second, as the further step that uses that state up takes a second or no time. Where r²SCAN+rVV10 has a by-product leave within that second, its calculated exit is the further step, and gives no range.", "log10_of_the_precursor's_uptake_on_bare Si_over_that_on_SiOCH": {"r²SCAN+rVV10": [15.2, 13.5, "11.1 to 12.4"], "rev-vdW-DF2": [14.7, 12.2, "9.6 to 11.9"], "optB88-vdW": [13.6, 11.8, "9.3 to 11.2"], "HSE06-D3(BJ)": [14.6, 13.1]}, "at_500_C": "By r²SCAN+rVV10, on bare Si the precursor is taken up by reacting (Ge₂H₆ → GeH₂(GeH₃)* + H*), at about 10^4 s⁻¹. On SiOCH the precursor is taken up by reacting (O–H* + Ge₂H₆ → O–GeH₂(GeH₃)* + H₂), at about 10^-10 s⁻¹. Its calculated uptake is at least tenfold faster on bare Si by all 4 methods."}, "run_times": {"about": "Measured hours of all the calculations that this pair draws on, most of which other records share. A card is a GPU.", "programs": ["dft", "dft", "PET-MAD-S 1.6.0", "simple-dftd3 1.7"], "r²SCAN+rVV10": {"core_hours": 143.41}, "rev-vdW-DF2": {"core_hours": 8.53}, "optB88-vdW": {"core_hours": 6.79}, "HSE06-D3(BJ)": {"core_hours": 34.81}, "ωB97M-V": {"core_hours": 26.26, "card_hours": 0.01}, "searches, and other runs": {"core_hours": 150.69, "card_hours": 0.13}}}